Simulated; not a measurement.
{"conductor": "Ru (hcp)", "space_group": "P6_3/mmc (194)", "shape": "a free-standing (10-10) film with both faces ending in Ru that, as cut, lies 0.78 Å above the next layer", "atoms_in_the_bare_cut's_repeat": "Ru12", "nominal_thickness_nm_at_r²SCAN's_lattice": 1.41, "series": ["The (10-10) films of Ru (hcp) with both faces ending in Ru that, as cut, lies 0.78 Å above the next layer"], "about": "The ballistic conductance counts the channels that are open along the current, with the atoms at rest. It's the most that this perfect periodic structure could pass, with ideal contacts, and isn't a resistivity: a real line conducts far less once it's longer than a mean free path, and roughness can scatter its surface's states most.", "method": "Plane-wave PAW DFT in VASP, in r²SCAN, PBEsol and RPBE, at 450 eV, with the datasets Ru_pv, about 15 Å of vacuum and no dipole correction. The structure is r²SCAN's, and in PBEsol and RPBE it's scaled evenly to that method's own bulk volume, without being relaxed again. The self-consistent run, which gives the work function, has a Gaussian smearing of 0.06 eV, and k-points that span 60 Å or more. In its fixed potential we took the bands and their slopes at 187 k-points in r²SCAN. Our own script then continued each level linearly across its cell of that mesh, found the chemical potential at 300 K, and averaged the number of open channels over the electrons' energies. The bulk's values are calculated likewise, along the same direction. The nominal thickness is that of a layer that holds the conductor's atoms at the bulk's mean volume for an atom. The excess energy is at 0 K, over as much of the bulk crystal as its atoms make. 1 fΩ m² is 10⁻¹⁵ Ω m², and one quantum is 77.5 µS.", "structure_found_by": "It's a flat cut through the crystal. It keeps r²SCAN's bulk lattice along its plane, in the shortest repeat. PBEsol relaxed all its atoms, both as cut and from a shaken start with no symmetry. The shaken one ended no lower, to within 5 meV, so r²SCAN then relaxed the other. Longer repeats and other packings weren't searched, so it needn't be the lowest form, and a real film might reconstruct or break up. r²SCAN's relaxation has 0.1 eV of smearing, and k-points that span 40 Å or more. With those it also tried a start with parallel moments and one with mixed signs. The cell is 0.051 eV lower with moments, so it was relaxed again with them, and the other methods start from those. Each method's final run also started from larger moments, whose state is taken, with no further relaxation, if it's over 3 meV lower. Another magnetic order may be lower still.", "tests": "Our sums gave free electrons' exact conductance within 1% in one, two and three dimensions, but they can miscount at a node or a small gap, usually upwards, unless the mesh there is very fine. Several metals' bulk conductances are within about 1% of those that a second code, our DFT code, gave by another method, and CoSi's and CuAl2's within 3%. A finer mesh moved most tested bulks' by at most about 1%. In seven films, of Cu, Ru, Mo, NiAl, MoP, CoSi and NbAs, a cutoff of 600 eV, 5 Å more vacuum, denser k-points or a finer mesh for the bands moved r²SCAN's conductance by at most 1.1%, its excess energy by 0.4% and its work function by 0.03 eV (0.7%). ", "lab_check": "The conductance hasn't been checked against measurements. The work functions missed our check, on 24 clean faces of ten elements, in films of 1.5 nm or more, against Derry, Kern and Worth's recommended values (as arXiv:1902.07811 quotes them). On average r²SCAN's were 0.28 eV (5.9%) off, PBEsol's 0.20 eV (4.2%) and RPBE's 0.41 eV (8.7%), mostly too low, where our mark was 5%. Their changes between faces were 38 to 43% off, against a mark of 35%, though about 89% had the right sign.", "doubts": ["Some of these results are doubtful; see the notes after them."], "results": {"r²SCAN": {"ballistic_conductance_along": {"[1-210]": {"in_quanta_of_2e2_over_h_per_nm_of_width": 24.4, "per_area_of_the_cross_section_per_fOhm_m2": 1.34, "the_bulk's_per_fOhm_m2": 1.46, "over_the_bulk's": 0.921, "quanta_with_the_chemical_potential_shifted_by_eV": {"-0.2": 23.1, "-0.1": 24.1, "+0.1": 24.3, "+0.2": 24.8}, "percent_in_the_up_spin": 53, "conductivity_over_the_bulk's_if_all_states_had_one_lifetime": 0.736}, "[0001]": {"in_quanta_of_2e2_over_h_per_nm_of_width": 19.6, "per_area_of_the_cross_section_per_fOhm_m2": 1.08, "the_bulk's_per_fOhm_m2": 1.68, "over_the_bulk's": 0.641, "quanta_with_the_chemical_potential_shifted_by_eV": {"-0.2": 20.7, "-0.1": 20.0, "+0.1": 19.3, "+0.2": 19.9}, "percent_in_the_up_spin": 56, "conductivity_over_the_bulk's_if_all_states_had_one_lifetime": 0.383}}, "density_of_states_at_the_chemical_potential_per_eV_and_atom_of_the_conductor": 1.03, "the_bulk's_density_of_states": 0.771, "work_function_eV": 4.77, "excess_energy_eV_per_atom": 0.383, "excess_energy_per_nominal_surface_J_m2": 3.19, "moments_in_the_atoms'_spheres_muB": {"least": -0.01, "most": 0.51, "sum": 1.48}}, "PBEsol": {"lengths_scaled_by": 0.9942, "ballistic_conductance_along": {"[1-210]": {"in_quanta_of_2e2_over_h_per_nm_of_width": 25.2, "per_area_of_the_cross_section_per_fOhm_m2": 1.39, "the_bulk's_per_fOhm_m2": 1.47, "over_the_bulk's": 0.948, "quanta_with_the_chemical_potential_shifted_by_eV": {"-0.2": 21.4, "-0.1": 23.5, "+0.1": 25.4, "+0.2": 24.4}, "percent_in_the_up_spin": 51, "conductivity_over_the_bulk's_if_all_states_had_one_lifetime": 0.685}, "[0001]": {"in_quanta_of_2e2_over_h_per_nm_of_width": 19.7, "per_area_of_the_cross_section_per_fOhm_m2": 1.09, "the_bulk's_per_fOhm_m2": 1.69, "over_the_bulk's": 0.645, "quanta_with_the_chemical_potential_shifted_by_eV": {"-0.2": 18.5, "-0.1": 19.9, "+0.1": 21.0, "+0.2": 22.3}, "percent_in_the_up_spin": 54, "conductivity_over_the_bulk's_if_all_states_had_one_lifetime": 0.362}}, "density_of_states_at_the_chemical_potential_per_eV_and_atom_of_the_conductor": 1.27, "the_bulk's_density_of_states": 0.777, "work_function_eV": 4.9, "excess_energy_eV_per_atom": 0.409, "excess_energy_per_nominal_surface_J_m2": 3.44, "moments_in_the_atoms'_spheres_muB": {"least": 0.0, "most": 0.18, "sum": 0.5}}, "RPBE": {"lengths_scaled_by": 1.0099, "ballistic_conductance_along": {"[1-210]": {"in_quanta_of_2e2_over_h_per_nm_of_width": 24.6, "per_area_of_the_cross_section_per_fOhm_m2": 1.34, "the_bulk's_per_fOhm_m2": 1.43, "over_the_bulk's": 0.936, "quanta_with_the_chemical_potential_shifted_by_eV": {"-0.2": 21.4, "-0.1": 23.0, "+0.1": 24.8, "+0.2": 24.4}, "percent_in_the_up_spin": 52, "conductivity_over_the_bulk's_if_all_states_had_one_lifetime": 0.697}, "[0001]": {"in_quanta_of_2e2_over_h_per_nm_of_width": 19.5, "per_area_of_the_cross_section_per_fOhm_m2": 1.06, "the_bulk's_per_fOhm_m2": 1.65, "over_the_bulk's": 0.643, "quanta_with_the_chemical_potential_shifted_by_eV": {"-0.2": 19.0, "-0.1": 19.8, "+0.1": 19.8, "+0.2": 21.5}, "percent_in_the_up_spin": 55, "conductivity_over_the_bulk's_if_all_states_had_one_lifetime": 0.367}}, "density_of_states_at_the_chemical_potential_per_eV_and_atom_of_the_conductor": 1.27, "the_bulk's_density_of_states": 0.845, "work_function_eV": 4.6, "excess_energy_eV_per_atom": 0.337, "excess_energy_per_nominal_surface_J_m2": 2.75, "moments_in_the_atoms'_spheres_muB": {"least": 0.0, "most": 0.3, "sum": 0.88}}, "PBEsol+SOC": {"no_result": "It's magnetic in PBEsol, and we added spin–orbit coupling only where there are no moments."}}, "agreement_on_the_conductance_per_area": {"[1-210]": {"range_across_methods_as_percent_of_their_mean": 4, "it_is": "below the bulk's in every method"}, "[0001]": {"range_across_methods_as_percent_of_their_mean": 3, "it_is": "below the bulk's in every method"}}, "inside_the_film": {"about": "In r²SCAN. The shares of the conductance along [1-210] weigh each state by its projections on the atoms' spheres, which favour d orbitals.", "layers": 12, "spacings_of_the_top_layers_in_the_bulk_and_here_A": [[0.782, 0.686], [1.564, 1.547], [0.782, 0.778]], "percent_of_the_conductance_by_layer_from_the_top": [["Ru", 10.1], ["Ru", 9.7], ["Ru", 8.1], ["Ru", 7.0], ["Ru", 7.1], ["Ru", 8.0], ["Ru", 8.0], ["Ru", 7.1], ["Ru", 6.9], ["Ru", 8.1], ["Ru", 9.7], ["Ru", 10.1]]}, "structure_in_r²SCAN": {"repeat_A": [[2.7086, 0.0, 0.0], [0.0, 4.2646, 0.0]], "currents'_directions": {"[1-210]": [1.0, 0.0, 0.0], "[0001]": [0.0, 1.0, 0.0]}, "atoms_A": [["Ru", 0.0, 5.331, 7.598], ["Ru", 1.354, 3.198, 8.284], ["Ru", 1.354, 5.331, 9.83], ["Ru", 0.0, 3.198, 10.608], ["Ru", 0.0, 5.331, 12.191], ["Ru", 1.354, 3.198, 12.968], ["Ru", 1.354, 5.331, 14.532], ["Ru", 0.0, 3.198, 15.309], ["Ru", 0.0, 5.331, 16.892], ["Ru", 1.354, 3.198, 17.67], ["Ru", 1.354, 5.331, 19.216], ["Ru", 0.0, 3.198, 19.902]], "their_moments_muB": [0.5, 0.06, 0.04, -0.01, 0.0, 0.06, 0.06, 0.0, -0.01, 0.04, 0.06, 0.5]}, "notes_on_the_results": {"doubts": ["It has moments in r²SCAN, unlike the bulk in these runs. r²SCAN tends to overestimate a metal's moments, so they may be too large or spurious.", "The methods differ by over half on the largest moment, which is part of their spread."]}, "run_times": ["r²SCAN relaxation of a bulk crystal, in VASP, 2 runs (2 atoms): 24 to 67 s each on 16 vCPUs (AMD EPYC).", "r²SCAN bands of a bulk crystal, in VASP (2 atoms): 178 s on 16 vCPUs (AMD EPYC).", "PBEsol relaxation of a bulk crystal, in VASP, 2 runs (2 atoms): 9 to 29 s each on 16 vCPUs (AMD EPYC).", "PBEsol bands of a bulk crystal, in VASP (2 atoms): 74 s on 16 vCPUs (AMD EPYC).", "RPBE relaxation of a bulk crystal, in VASP, 2 runs (2 atoms): 18 to 44 s each on 16 vCPUs (AMD EPYC, Intel Xeon).", "RPBE bands of a bulk crystal, in VASP (2 atoms): 67 s on 16 vCPUs (AMD EPYC).", "PBEsol bands with spin–orbit coupling of a bulk crystal, in VASP (2 atoms): 340 s on 16 vCPUs (AMD EPYC).", "PBEsol relaxation of a film, in VASP, 2 runs (12 atoms): 293 to 739 s each on 16 vCPUs (AMD EPYC).", "r²SCAN relaxation of a film, in VASP, 2 runs (12 atoms): 986 to 1,100 s each on 16 vCPUs (AMD EPYC, Intel Xeon).", "r²SCAN single point of a film, in VASP, 3 runs (12 atoms): 800 to 1,358 s each on 16 vCPUs (AMD EPYC, Intel Xeon).", "r²SCAN bands of a film, in VASP (12 atoms): 6,706 s on 16 vCPUs (Intel Xeon).", "r²SCAN single point of a bulk crystal, in VASP (2 atoms): 294 s on 16 vCPUs (AMD EPYC).", "PBEsol bands of a film, in VASP (12 atoms): 2,081 s on 16 vCPUs (AMD EPYC).", "PBEsol single point of a film, in VASP (12 atoms): 1,101 s on 16 vCPUs (AMD EPYC).", "PBEsol single point of a bulk crystal, in VASP (2 atoms): 55 s on 16 vCPUs (AMD EPYC).", "RPBE bands of a film, in VASP (12 atoms): 1,804 s on 16 vCPUs (Intel Xeon).", "RPBE single point of a film, in VASP (12 atoms): 1,640 s on 16 vCPUs (Intel Xeon).", "RPBE single point of a bulk crystal, in VASP (2 atoms): 94 s on 16 vCPUs (AMD EPYC)."]}